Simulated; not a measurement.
{"formula": "LiTlMoBr6", "space_group": "P-3", "property": "relaxed structure and formation energy", "method": {"name": "r²SCAN+U+rVV10 (U = 2.7 eV on Mo)", "program": "our DFT code", "known_error": "On oxides and halides with a U in our tests, it missed measured formation enthalpies by 0.03 eV per atom and volumes by 2% on average. Its competing phases and elements may have used any of our builds. Put on one zero, their energies agreed within 0.13 meV per atom in nine of ten, but about one magnetic run in fifty ended in another state."}, "notes": ["A learned potential took the relaxation's first steps, and DFT finished it. No distortion of lower symmetry was looked for, except any that an order of spins or orbitals brings, so the crystal may be unstable against one.", "The values with spin–orbit coupling rest on a further run, with no atom moved and the spins started along c. All the others leave it out. In our tests on six compounds, our DFT code and VASP differed by 0.01 eV per atom on average in the coupling's effect on the formation energy.", "The hull is built from a list of measured and predicted phases of these elements, in the same method. Most of those were relaxed by a learned potential and then loosely by DFT, which in a few left the potential's cell as it was.", "The energies of the metals with a U, and of O₂, F₂ and Cl₂, each have a shift that is fitted to measured formation enthalpies.", "A label such as Tl1 counts that element's sites, in the structure's order.", "The formation energy is relative to bcc Li, hcp Tl, Mo's fitted energy and solid Br₂.", "Our list of phases has no other structure of this formula, so none was compared.", "r²SCAN+U+rVV10 can choose the wrong magnetic order, or give one to a crystal that really has none."], "caution": "Some of these results are doubtful; see the notes after them.", "values": {"formation_energy_eV_per_atom": -0.962, "energy_above_hull_meV_per_atom": 60, "band_gap_eV": 0.65, "gap_is_direct": false, "least_direct_gap_eV": 0.73, "density_g_per_cm3": 4.99, "volume_Å3_per_atom": 29.08, "magnetic_order": "antiferromagnetic", "kind_of_order_is_decided_in_this_method": true, "net_moment_μB_per_formula_unit": 0.0, "formation_energy_with_spin_orbit_eV_per_atom": -0.946, "band_gap_with_spin_orbit_eV": 0.65, "dimensions_of_bonding": 3, "is_polar": false, "nearest_neighbours_Å": {"Li–Br": 2.55, "Mo–Br": 2.57, "Tl–Br": 2.81}, "neighbours": {"Li": "6 Br (3 at 2.55 and 3 at 2.83 Å) [LiBr₆ octahedron, uneven bonds, angles 82 to 96°]", "Tl1": "6 Br at 3.23 Å [TlBr₆ octahedron]", "Tl2": "6 Br at 2.81 Å [TlBr₆ octahedron, angles 87 to 93°]", "Mo": "6 Br (3 at 2.57 and 3 at 2.68 Å) [MoBr₆ octahedron, angles 85 to 94°]", "Br1": "1 Mo at 2.68 Å, 1 Tl at 2.81 Å and 1 Li at 2.83 Å", "Br2": "1 Li at 2.55 Å, 1 Mo at 2.57 Å and 1 Tl at 3.23 Å"}, "shortest_distances_of_other_pairs_Å": {"Li–Mo": 3.96}, "lowest_mixture_of_other_formulas": [{"formula": "MoBr3", "space_group": "R-3", "share_of_atoms": 0.444, "formation_energy_eV_per_atom": -0.895, "structure_is_by_analogy": true}, {"formula": "LiBr", "space_group": "Fm-3m", "share_of_atoms": 0.222, "formation_energy_eV_per_atom": -1.736, "structure_is_from": "the Materials Project"}, {"formula": "Tl2Br3", "space_group": "C2/c", "share_of_atoms": 0.185, "formation_energy_eV_per_atom": -0.826, "structure_is_from": "the Materials Project"}, {"formula": "TlBr3", "space_group": "C2/m", "share_of_atoms": 0.148, "formation_energy_eV_per_atom": -0.577, "structure_is_by_analogy": true}], "energy_above_that_mixture_meV_per_atom": 60}, "structure": {"cell": {"a": 6.848, "c": 12.887}, "sites": [["Li", "2d", "1/3", "2/3", 0.2501], ["Tl", "1a", 0, 0, 0], ["Tl", "1b", 0, 0, 0.5], ["Mo", "2d", "1/3", "2/3", 0.7359], ["Br", "6g", 0.0059, 0.3469, 0.6191], ["Br", "6g", 0.0092, 0.6262, 0.8509]], "relaxed_in": "r²SCAN+U+rVV10 (U = 2.7 eV on Mo)", "before_relaxation": {"source": "a calculated one from the Alexandria database", "space_group": "P-31c", "cell": {"a": 6.948, "c": 14.193}, "sites": [["Li", "2c", "1/3", "2/3", 0.25], ["Tl", "2b", 0, 0, 0], ["Mo", "2d", "2/3", "1/3", 0.25], ["Br", "12i", 0.0191, 0.3818, 0.6453]]}}, "notes_on_the_results": {"notes": ["The crystal's relaxation began in space group P-31c with 18 atoms in the primitive cell, and didn't keep that symmetry.", "Through its 6 Br, Li shares edges with 3 Mo, and corners with 6 Tl. Through its 6 Br, each Tl shares corners with 6 Li and 6 Mo. Through its 6 Br, Mo shares edges with 3 Li, and corners with 6 Tl.", "Against the structure on which the magnetic orders were first compared, the lowest one's relaxation strains the crystal by up to 1.6% and shifts atoms by up to 0.24 Å.", "Occupations of the d shells' natural orbitals, out of 1 for each spin, with U = 2.7 eV on Mo: Mo, majority 0.99, 0.98 × 2, 0.40 × 2 and minority 0.30 × 2, 0.09 × 3.", "The band gap is indirect, from a point near k = (0.29, −0.25, 0.33) to a point near k = (0.66, −0.32, 0.37). The least direct gap lies at a point near k = (0.39, −0.34, 0.29). Here k is in the reciprocal axes of the conventional cell.", "The gap in r²SCAN+U+rVV10 may be too narrow, but a U on Mo or W can also open a gap in a crystal that is really a metal."]}, "run_times": {"relaxation_and_ground_state": ["The learned potential PET-MAD, first guess at the structure, which DFT may not use (18 atoms): 13 s on 4 vCPUs (Intel Xeon).", "Our DFT code, r²SCAN+U+rVV10 single point (18 atoms, 32 k-points, spin-polarised): 40 s on 16 vCPUs (Intel Xeon).", "Our DFT code, r²SCAN+U+rVV10 search for the lowest filling of the orbitals (18 atoms, 9 k-points, spin-polarised, light settings): 10 min on 4 vCPUs (Intel Xeon).", "Our DFT code, r²SCAN+U+rVV10 single point, 25 runs: from 17 s (18 atoms, 32 k-points, spin-polarised) to 78 s (36 atoms, 25 k-points, spin-polarised, light settings) on 16 vCPUs (Intel Xeon), summing to 17 min.", "Our DFT code, r²SCAN+U+rVV10 relaxation, 7 runs (spin-polarised): from 1.8 min (18 atoms, 75 k-points, 4 steps) to 20 min (36 atoms, 48 k-points, 17 steps) on 16 vCPUs (Intel Xeon), summing to 36 min.", "Our DFT code, r²SCAN+U+rVV10 single point with band energies, 4 runs (18 atoms, spin-polarised): from 32 s (24 k-points, bands at 16 k-points) to 2.0 min (96 k-points, bands at 119 k-points) on 16 vCPUs (Intel Xeon), summing to 6.2 min.", "Our DFT code, r²SCAN+U+rVV10+SOC single point with band energies (18 atoms, 24 k-points, bands at 16 k-points): 97 s on 16 vCPUs (Intel Xeon).", "Together these used 17 vCPU-hours."]}}